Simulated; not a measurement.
{"formula": "La2NiAl6Si4", "space_group": "R-3m", "property": "plasma frequency and Fermi velocity", "method": {"name": "r²SCAN", "program": "The DFT code and BoltzTraP2 26.3.1", "known_error": "In our tests on 28 metals, its plasma frequencies missed the measured ones by 13% in the median and were mostly too high, most of all in the magnets Fe and FeSn, at 1.7 and 2.6 times the measured."}, "notes": ["BoltzTraP2 interpolated the bands from 240 irreducible k-points. The sums over the Fermi surface are at 300 K, without spin–orbit coupling. The plasma frequency is Drude's, unscreened. All electrons are taken to have one mean free path λ, which isn't calculated. Correlations that make electrons heavier are left out."], "structure": {"cell": {"a": 4.144, "c": 52.792}, "sites": [["La", "6c", 0, 0, 0.4314], ["Ni", "3a", 0, 0, 0], ["Al", "6c", 0, 0, 0.0453], ["Al", "6c", 0, 0, 0.1842], ["Al", "6c", 0, 0, 0.321], ["Si", "6c", 0, 0, 0.136], ["Si", "6c", 0, 0, 0.2709]], "relaxed_in": "r²SCAN", "starting_structure": "a calculated one, made by putting other elements into a structure from the Materials Project or the Crystallography Open Database and relaxing it with the learned potential PET-OMat"}, "values": {"plasma_frequency_eV": 3.33, "rms_fermi_velocity_1e5_m_per_s": 6.17, "resistivity_times_mean_free_path_1e-16_ohm_m2": 28.7, "lowest_plasma_frequency_eV": 1.97, "highest_plasma_frequency_eV": 3.84, "resistivity_times_mean_free_path_along_best_axis_1e-16_ohm_m2": 22.0, "resistivity_times_mean_free_path_along_worst_axis_1e-16_ohm_m2": 73.5}, "ground_state": {"method": "r²SCAN", "program": "dft", "energy_above_hull_meV_per_atom": 0, "magnetic_order": "none"}, "notes_on_the_results": {"notes": ["The plasma frequency is 3.84 eV in the ab plane and 1.97 along c, with a root mean square of 3.33. On their own k-mesh, these sums have 0.22 states per eV and atom at the Fermi level.", "The resistivity times λ is 22.0 × 10⁻¹⁶ Ω m² in the ab plane and 73.5 along c, with a harmonic mean of 28.7."]}, "run_times": {"this_property": ["r²SCAN single point with band energies, 5 runs (13 atoms, 200 k-points): from 8 s (bands at 40 k-points) to 16 s (bands at 320 k-points) on 16 vCPUs (AMD EPYC), summing to 55 s.", "BoltzTraP2, band interpolation and Boltzmann transport, 3 runs (13 atoms, 5 bands): from 3 s (40 irreducible k-points) to 4 s (240 irreducible k-points) on 4 vCPUs (AMD EPYC), summing to 11 s.", "Together these used 15 vCPU-minutes."]}}